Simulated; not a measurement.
{"formula": "Y2(CN2)3", "space_group": "R-3c", "property": "point defect", "of": {"defect": "interstitial H"}, "method": {"name": "HSE06 supercell at one k-point, with the atoms held where r²SCAN left them after a search in PBEsol, and corrected for its size", "program": "VASP 6.6.1, with our DFT code for the band gap and the permittivities, and pydefect 0.10.1 for the correction", "known_error": "Hydrogen's levels were 0.09 eV from measured ones on average in eight semiconductors, though in wide gaps it came out deep where a shallow state is also seen."}, "notes": ["Charges from +1 to −1 were calculated, in a supercell of 66 atoms whose images lie 10.6 Å apart. There, at one mean-value k-point, away from Γ, VASP relaxed ten defect structures with PBEsol, and then, with r²SCAN, the best at each charge that the defect held. A relaxation stops, often at its first step in the second functional, once it is predicted to gain under 4 meV more in the first or 8 meV in the second, and that gain is counted. One that runs out of steps may have up to 50 meV left. The size correction (after Kumagai and Oba) uses a static permittivity of 6.0 to 12.7 by axis.", "Only its likeliest places were calculated, so a lower one may have been missed. Only the nearest neighbours are listed, so longer bonds may be left out.", "The remaining notes are on the crystal's structure and ground state.", "The gap in r²SCAN is typically 20 to 30% too narrow, by our tests."], "caution": "Some of these results are doubtful; see the notes after them.", "structure": {"cell": {"a": 6.451, "c": 29.738}, "sites": [["Y", "12c", 0, 0, 0.1635], ["C", "18e", 0.2926, 0, 0.25], ["N", "36f", 0.0065, 0.4143, 0.9553]], "relaxed_in": "r²SCAN", "starting_structure": "a calculated one from the Materials Project"}, "values": {"host_band_gap_eV": 5.22, "stable_charges": [1, -1], "transition_levels": [{"charges": "+1/-1", "above_valence_band_eV": 3.07, "below_conduction_band_eV": 2.15}]}, "ground_state": {"method": "r²SCAN", "program": "our DFT code", "energy_above_hull_meV_per_atom": 7, "magnetic_order": "none"}, "notes_on_the_results": {"notes": ["VASP then ran HSE06 on three of the defect's structures and on the perfect cell, with the atoms held. Those are the states that were stable in r²SCAN or might become so, and the hybrid hasn't tested any other charge. The valence-band top is the perfect cell's highest level, moved by r²SCAN's step from its k-point to the true top, and the gap of 5.2 eV is HSE06's by our DFT code.", "As the Fermi level rises through the gap, the defect's charge goes from +1 to −1. (+1/−1) lies 3.07 eV above the valence-band top and 2.15 eV below the conduction-band bottom. It takes more than one electron at once (negative U), and there the charge 0 lies 0.59 eV higher.", "Counting from the valence-band top, the study from r²SCAN's energies, in the same gap, has (+1/−1) at 2.96 eV.", "At a charge of +1, it has 1 N at 1.02 Å. At a charge of −1, it has 1 C at 1.12 Å.", "HSE06 often makes so wide a gap too narrow, by a few tenths of an eV or, in the widest, by over 2 eV, so levels may lie further from one edge or both than is given, and one just inside the true gap may be missed.", "The remaining notes are on the crystal's structure and ground state.", "The crystal lies 7 meV per atom above another structure of this formula, one built by analogy with a form of Tm₂C₃N₆, in space group C2/m."]}, "run_times": {"this_property": ["Our DFT code, r²SCAN single point (22 atoms, 36 k-points): 7 s on 4 vCPUs (AMD EPYC).", "Our DFT code, HSE06 single point with band energies (22 atoms, 25 k-points, bands at 4 k-points): 77 s on 16 vCPUs (AMD EPYC).", "Our DFT code, r²SCAN single point with band energies (22 atoms, 64 k-points, bands at 4 k-points): 10 s on 4 vCPUs (AMD EPYC).", "Our DFT code, r²SCAN DFPT Γ-point phonons, permittivity and Born charges with their ground state (22 atoms, 36 k-points, further k-points of its own for the field's response): 47 s on 16 vCPUs (Intel Xeon).", "pydefect, finite-size charge corrections, 12 runs: 2 to 4 s each on 4 vCPUs, summing to 26 s.", "Its runs, timed or not, include those on the perfect crystal, and the semilocal search for the defect's structures."]}}